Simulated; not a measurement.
{"formula": "Bi2Se3", "space_group": "R-3m", "property": "a dopant's or impurity's charge states, levels and formation energy", "of": {"defect": "interstitial Cu"}, "series": ["Guests between the atoms in Bi2Se3 (R-3m)", "Cu between the atoms in different crystals"], "results": {"r²SCAN+rVV10": {"method": {"name": "r²SCAN+rVV10 supercell at one k-point, searched from several starting structures in PBEsol, corrected for its size, and set against HSE06's band edges, with the energies of the states that are stable or nearly so from a larger supercell of 95 atoms at four k-points", "program": "VASP 6.6.1 for the supercells and the alignment of the band edges, and our DFT code for the host's permittivities, gap in HSE06 and competing phases, with our own scripts for the search, the relaxations and the size correction", "known_error": "As it's run here, against 10 measured levels of interstitials (all in Si or Ge), this method was 0.08 eV off on average, or 7% of the gap (18% at worst), where guessing mid-gap is 27% off. Any that it didn't find in the gap (2) count as at its edge. That passed our mark. For impurities of all sorts it missed our pass mark in Ge, since it lacked over a fifth of the levels and it often mistook the change from one guest to another: 29 levels were 24% of the gap off on average, and mostly too high. The tests of the method as it's run here weren't blind: the calculation, and our rules for which values count, were refined after results on those cases had been seen, though nothing was fitted to them. Formation energies were checked only for 8 interstitial 3d metals in Si, and were 0.43 eV (16%) from measured ones on average, and mostly too low.", "formation_energies": "They are VASP's, all shifted by under 0.01 eV, which is our DFT code's difference from it on single points at a charge of +1, each with its own elements. That is because VASP's PAW files here are lighter."}, "values": {"host_band_gap_in_HSE06_eV": 0.81, "stable_charges": [1, 0], "transition_levels": [{"charges": "+1/0", "rests_on": "a hydrogen-like model with r²SCAN's band mass", "above_valence_band_eV": 0.81, "below_conduction_band_eV": 0.0, "kind": "shallow donor"}], "formation_energy_with_fermi_level_at_valence_band_top_eV": {"+3": 0.42, "+2": 0.1, "+1": -0.22, "0": 0.59}, "formation_energy_with_fermi_level_in_mid_gap_eV": 0.18, "growth_for_these_energies": {"favours_the_defect": "most", "chemical_potentials_from_elements_at_0_K_eV": {"Cu": 0.0}, "in_equilibrium_with": ["elemental Cu"]}}, "bader_charges": {"method": "Bader's partition of r²SCAN+rVV10's density in our DFT code, on VASP's structures and spins, in units of e. They are usually much smaller than formal charges.", "by_the_cell's_charge": {"+1": {"guest": 0.41, "nearest_neighbours": [{"element": "Se", "count": 4, "mean_charge": -0.69, "in_the_perfect_crystal": -0.66}]}}}, "second_code": {"method": "Our DFT code repeated the stable states in r²SCAN+rVV10 as single points on VASP's structures and spins, with its own PAW files and its own energies of the elements. It then searched each for a lower electronic state, with the spin free and the atoms held. The structures, the band edges, any change in a larger supercell and any hydrogen-like estimate are taken from the first calculation, so those aren't checked.", "formation_energy_from_the_elements_in_mid_gap": {"VASP_eV": 0.18, "dft_eV": 0.18, "difference_as_percent": -1.1}, "search_by_charge": {"+1": "It found no state more than 0.05 eV lower."}}}, "HSE06": {"method": {"name": "HSE06 supercell at one k-point, with the atoms relaxed from where r²SCAN+rVV10 left them after a search in PBEsol, and corrected for its size, with r²SCAN+rVV10's changes of energy in a larger supercell of 95 atoms at four k-points", "program": "Our DFT code, after the semilocal runs in VASP 6.6.1, with our own scripts for the search, the relaxations and the size correction", "known_error": "As it's run here, against 9 measured levels of interstitials (all in Si or Ge), this method was 0.13 eV off on average, or 12% of the gap (28% at worst), where guessing mid-gap is 26% off. Any that it didn't find in the gap (2) count as at its edge. That missed our pass mark, since it lacked over a fifth of the levels. It gave no value for 1 more. For impurities of all sorts it missed our pass mark in Ge, since it lacked over a fifth of the levels and it often mistook the change from one guest to another: 30 levels were 24% of the gap off on average, and mostly too high. The tests of the method as it's run here weren't blind: the calculation, and our rules for which values count, were refined after results on those cases had been seen, though nothing was fitted to them."}, "values": {"host_band_gap_eV": 0.84, "stable_charges": [1, 0], "transition_levels": [{"charges": "+1/0", "rests_on": "a hydrogen-like model with r²SCAN's band mass", "above_valence_band_eV": 0.84, "below_conduction_band_eV": 0.0, "kind": "shallow donor"}]}}, "DD-RSH-CAM": {"method": {"name": "DD-RSH-CAM supercell at one k-point, with the atoms relaxed from where r²SCAN+rVV10 left them after a search in PBEsol, and corrected for its size, with r²SCAN+rVV10's changes of energy in a larger supercell of 95 atoms at four k-points", "program": "Our DFT code, after the semilocal runs in VASP 6.6.1, with our own scripts for the search, the relaxations and the size correction", "known_error": "As it's run here, against 9 measured levels of interstitials (all in Si or Ge), this method was 0.23 eV off on average, or 20% of the gap (54% at worst), and mostly too high, where guessing mid-gap is 26% off. Any that it didn't find in the gap (2) count as at its edge. That missed our pass mark, since it lacked over a fifth of the levels. It gave no value for 1 more. For impurities of all sorts it missed our pass mark in Ge, since it lacked over a fifth of the levels and it often mistook the change from one guest to another: 30 levels were 23% of the gap off on average, and mostly too high. The tests of the method as it's run here weren't blind: the calculation, and our rules for which values count, were refined after results on those cases had been seen, though nothing was fitted to them."}, "values": {"host_band_gap_eV": 0.75, "stable_charges": [1, 0], "transition_levels": [{"charges": "+1/0", "rests_on": "a hydrogen-like model with r²SCAN's band mass", "above_valence_band_eV": 0.75, "below_conduction_band_eV": 0.0, "kind": "shallow donor"}]}}}, "agreement": "The functionals r²SCAN+rVV10, HSE06 and DD-RSH-CAM agree that this defect can turn positive (a donor level), and that it is stable at a charge of +1 and 0. A level counts here however deep it is, and needn't dope the crystal. The one level that can be compared is (+1/0): r²SCAN+rVV10, HSE06 and DD-RSH-CAM make it shallow by the same hydrogen-like model, and differ by under 1% of the gap. These results aren't independent: the hybrids start from r²SCAN+rVV10's structures and spins, or from each other's, and try no other charge, and r²SCAN+rVV10 takes HSE06's band edges.", "formation_energy_from_the_elements_in_mid_gap": {"about": "The guest comes from its element at 0 K, and any atom that it replaces returns to its own, so no compound limits their chemical potentials. The Fermi level is in the middle of HSE06's gap, and each method has its own lowest charge there. The elements have r²SCAN's structures and magnetic orders in each method, but for weak moments and moves worth under 0.05 eV, and any change that r²SCAN found in a larger supercell is added in each. Unless it's noted otherwise, the r²SCAN and rev-vdW-DF2 values are VASP's, shifted by our DFT code's difference from it on single points in r²SCAN. The HSE06 value comes from the same code and supercells as its levels, with no dispersion forces. The rev-vdW-DF2 value comes from single points in VASP on r²SCAN's structures and spins, at each charge within 0.5 eV of the lowest in r²SCAN. HSE06's and rev-vdW-DF2's formation energies haven't been checked against measurements.", "r²SCAN+rVV10": {"program": "VASP, shifted towards our DFT code", "charge": 1, "energy_eV": 0.18}, "HSE06": {"program": "our DFT code", "charge": 1, "energy_eV": -0.12, "by_charge_with_fermi_level_at_valence_band_top_eV": {"+1": -0.54}}, "rev-vdW-DF2": {"program": "VASP, shifted towards our DFT code", "charge": 1, "energy_eV": 0.21}, "agreement": {"on_the_sign": "they disagree", "spread_eV": 0.33, "spread_as_percent_of_the_mean_size": 194}}, "explaining_quantities": {"about": "These are for the first supercell, and the charges that came out stable, except those whose energy is only an estimate. Each functional relaxes from the last one's structure, and stops once it's predicted to gain under 8 meV more (16 in r²SCAN, after its first step), so distances may be a few hundredths of an Å off its own minimum, or still the last one's. One k-point can split bonds that should be equal, by as much as 6% for a soft centre in a narrow gap, and so a splitting of that size doesn't show a real distortion. A guest's move off its site may be false too. Orbitals are Kohn–Sham ones at the supercell's one k-point, which misses the band edges, and count from that functional's own valence-band top with no correction for the cell's charge, so they aren't transition levels. The nearest atoms needn't all be bonded.", "host_band_edges_on_r²SCAN+rVV10's_structure_with_the_mean_potentials_aligned": {"r²SCAN+rVV10": {"valence_band_top_eV": 0.0, "conduction_band_bottom_eV": 0.59}, "HSE06": {"valence_band_top_eV": -0.17, "conduction_band_bottom_eV": 0.64}}, "host_static_permittivity_in_r²SCAN_principal_values": [14.5, 81.7, 81.7], "r²SCAN+rVV10": {"moments_and_shares": "within VASP's atomic spheres", "by_charge": {"+1": {"no_atom_moved_in_this_functional": true, "nearest_atoms_Å": {"Se": [2.37, 2.43, 2.44, 2.45]}, "largest_move_of_a_host_atom_Å": 0.14, "the_cell's_moment_μB": 0, "highest_filled_orbital": {"eV": -0.22, "percent_on_the_guest": 19}, "lowest_empty_orbital": {"eV": 1.11, "percent_on_the_guest": 1}}}}, "HSE06": {"moments_and_shares": "Hirshfeld's and Voronoi's, in our DFT code", "by_charge": {"+1": {"nearest_atoms_Å": {"Se": [2.4, 2.44, 2.46, 2.47]}, "largest_move_of_a_host_atom_Å": 0.16, "the_cell's_moment_μB": 0, "highest_filled_orbital": {"eV": -0.26, "percent_on_the_guest": 5}, "lowest_empty_orbital": {"eV": 1.4, "percent_on_the_guest": 1}}}}, "DD-RSH-CAM": {"moments_and_shares": "Hirshfeld's and Voronoi's, in our DFT code", "by_charge": {"+1": {"nearest_atoms_Å": {"Se": [2.41, 2.46, 2.48, 2.49]}, "largest_move_of_a_host_atom_Å": 0.2, "the_cell's_moment_μB": 0, "highest_filled_orbital": {"eV": -0.33, "percent_on_the_guest": 2}, "lowest_empty_orbital": {"eV": 1.3, "percent_on_the_guest": 1}}}}}, "structure": {"host": {"relaxed_in": "r²SCAN+rVV10", "relaxed_by": "our DFT code", "cell": {"a": 4.145, "c": 29.28}, "sites": [["Bi", "6c", 0, 0, 0.3994], ["Se", "3a", 0, 0, 0], ["Se", "6c", 0, 0, 0.2143]], "starting_structure": "a measured one from the Crystallography Open Database"}, "defect_in_r²SCAN+rVV10": {"supercell_vectors_Å": [[-10.362, 3.589, 0.0], [-4.145, -4.786, -9.76], [-6.217, -5.982, 9.76]], "the_16_nearest_atoms_from_the_guest_by_charge_Å": {"+1": [["Se", 0.03, -0.04, 2.37], ["Se", -2.04, 1.2, -0.56], ["Se", 2.07, 1.18, -0.55], ["Se", 0.02, -2.39, -0.56], ["Bi", 0.0, 2.42, -2.16], ["Bi", -2.08, -1.22, -2.17], ["Bi", 2.1, -1.23, -2.17], ["Se", 0.01, -0.02, -4.07], ["Bi", 0.02, 2.44, 3.82], ["Bi", -2.12, -1.25, 3.83], ["Bi", 2.17, -1.25, 3.82], ["Se", -2.05, 3.56, 2.22], ["Se", 2.08, 3.56, 2.23], ["Se", -4.13, -0.04, 2.24], ["Se", 4.16, -0.05, 2.24], ["Se", -2.07, -3.63, 2.23]]}}}, "notes": {"on all the methods": ["Charges from +3 to −1 were calculated, in a supercell of 50 atoms whose images lie 11.0 Å apart. There, at one mean-value k-point, away from Γ, VASP relaxed 87 defect structures with PBEsol, and then, with r²SCAN+rVV10, the best at each charge that the defect held. A relaxation stops, often at its first step in the second functional, once it is predicted to gain under 4 meV more in the first or 8 meV in the second (16 after its first step), and that gain is counted. One that runs out of steps may have up to 50 meV left. The size correction (after Kumagai and Oba) uses a static permittivity of 15 to 82 by axis. Of the structures in PBEsol, 60 began from random places, at charges of +3, +2 and +1, and 13 of these came to no usable end. An earlier best structure at each such charge was also relaxed further in PBEsol, towards a tolerance of 0.2 meV. Where PBEsol left other forms near the best there, the lowest few were relaxed in r²SCAN+rVV10 too. Last, two in PBEsol began from the best structure of a nearby charge. That stage, with its finds carried to nearby charges, lowered the first supercell's own state by 0.29 eV at +3.", "Only its likeliest places and some random ones were calculated, so a lower one may have been missed.", "A guest that takes a host atom's site, and leaves that atom between the others, can count as this defect too, but the search often misses such forms. The values aren't compared with those of the two as separate defects, which may cost less.", "Only the nearest neighbours are listed, so longer bonds may be left out.", "Every value leaves out spin–orbit coupling, which in r²SCAN+rVV10 narrows the host's gap by 0.55 eV (91%).", "The host was relaxed with its symmetry kept. On a coarser k-mesh that both codes took, VASP's gap with the supercell's PAW files differs from our DFT code's in HSE06 by +0.001 eV (+0.1%), and in DD-RSH-CAM by +0.022 eV (+3.0%).", "DD-RSH-CAM's share of exact exchange comes from the electronic permittivity in r²SCAN, and wasn't made self-consistent. Fitted to the screening in the random-phase approximation on r²SCAN's bands, its inverse range is 1.19 Å⁻¹.", "Spin–orbit coupling closes the host's gap in r²SCAN, or nearly does, and may invert its bands, so that gap's change may understate how far the edges move.", "The search can still miss a lower structure. In 91 settled defects of a random sample, twelve further random starting structures at each charge that they held lowered the least energy at some Fermi level by over 0.1 eV in 11, in r²SCAN's first supercell. The median of those falls was 0.4 eV (17% of the gap), and the largest 1.9 eV. Counting unstable charges too, 27 of 424 states fell by over 0.1 eV. This record's search had one more round than was tested there, and how often that still misses a structure wasn't measured.", "At a charge of +3, the search's last stage replaced its earlier state, for a gain of under 0.5 eV. That earlier state could still be the lower in a larger supercell or a hybrid.", "To scale any error here, 0.1 eV is 12% of this crystal's gap in HSE06. The tests and other runs of ours that the methods' notes cite mostly used earlier builds of the programs."], "on r²SCAN+rVV10": ["Aligned by the mean electrostatic potential, HSE06's valence-band top lies 0.17 eV below r²SCAN+rVV10's, and its conduction-band bottom 0.05 eV above r²SCAN+rVV10's, whose gap is 0.59 eV with the supercell's settings. Unless it is said below, a deep level stays put while those edges move, so its depth changes by that edge's shift.", "With r²SCAN+rVV10, VASP also relaxed the states that are stable or nearly so in a larger supercell, of 95 atoms whose images lie 14.3 Å apart, and corrected them likewise. That changed their energies by +0.40 eV at +3, +0.09 eV at +2 and 0.00 eV at +1. In that cell they and the perfect crystal were last relaxed with four k-points in place of one, which by itself changed their energies by up to 0.04 eV, except that a state with a trapped or a widely spread carrier kept one, and takes that change from a state without it. The results include those changes, while the structures are the first cell's. Any other charge takes the change of the nearest one that was repeated. Counting from the valence-band top, the first cell alone gave (+1/0) shallow, under 0.01 eV from the conduction-band bottom by a hydrogen-like model.", "The level (+1/0) is shallow: no deeper state of its electron was found by a search that began in PBEsol, and a hydrogen-like model with a calculated band mass of 0.17 free-electron masses binds it by under 0.01 eV.", "At a charge of +1, it has 4 Se at 2.37 to 2.45 Å.", "At a charge of +3 it or the atoms near it can rearrange, but the best such structure that was found misses being stable by 0.64 eV where it comes nearest: it has 3 Se at 2.29 to 2.36 Å, and two Se have formed a bond of 2.45 Å.", "Where Cu has a partly filled d or f shell, its levels are less sure, since r²SCAN misplaces such a shell.", "With the Fermi level less than 0.22 eV above the valence-band top its energy is below zero, so it would form until it had pushed the Fermi level back.", "At a charge of +2, where it isn't stable, the last carriers may be the band's own, which only so small a cell holds near the defect.", "The chemical potentials rest on energies at 0 K in r²SCAN+rVV10, by our DFT code, of the elements, the host and any competing phases, each relaxed within its symmetry and searched for lower magnetic states in small cells. Those phases were picked from lists of known and predicted crystals by earlier calculations and learned potentials' estimates, so one may have been missed. Unmeasured cells that seem to be only the host with a little of the guest weren't counted."], "on HSE06": ["Our DFT code then relaxed the perfect cell and four of the defect's structures in HSE06, on the same lattice but without dispersion forces. The perfect cell's atoms moved by up to 0.03 Å, which gained 0.04 eV, and the defect's structures were given the same moves beforehand. The valence-band top and the gap of 0.84 eV are HSE06's by our DFT code for the crystal's own cell, whose atoms were relaxed likewise, but on a k-mesh and with its symmetry kept. That widened the gap by 0.03 eV.", "At each structure's end our DFT code searched for a lower electronic state, with the net spin free. The atoms were held in that search, so it can miss a state that is lower only once they have moved. For the states that count it found none more than 0.03 eV lower.", "With r²SCAN+rVV10, VASP also relaxed the states that are stable or nearly so in a larger supercell, of 95 atoms whose images lie 14.3 Å apart, and corrected them likewise. That changed their energies by +0.40 eV at +3, +0.09 eV at +2 and 0.00 eV at +1. In that cell they and the perfect crystal were last relaxed with four k-points in place of one, which by itself changed their energies by up to 0.04 eV, except that a state with a trapped or a widely spread carrier kept one, and takes that change from a state without it. HSE06 wasn't run in that cell, and its energies at those charges are given the same changes. Any other charge takes the change of the nearest one that was repeated.", "As the Fermi level rises through the gap, the defect's charge goes from +1 to 0. (+1/0) is shallow: no deeper state of its electron was found, and a hydrogen-like model with a calculated band mass of 0.17 free-electron masses binds it by under 0.01 eV. No negative state was found to be stable in the gap.", "Counting from the valence-band top, the study from r²SCAN+rVV10's energies, in HSE06's gap of 0.81 eV on r²SCAN's structure, has (+1/0) shallow, under 0.01 eV from the conduction-band bottom by a hydrogen-like model.", "At a charge of +1, it has 4 Se at 2.40 to 2.47 Å.", "At a charge of +3 it can rearrange, but the best such structure that was found misses being stable by 0.35 eV where it comes nearest: it has 3 Se at 2.32 to 2.38 Å, and 2 Se atoms have moved 0.6 to 0.8 Å off their sites, and two Se have formed a bond of 2.36 Å.", "In HSE06 some of the charge is in a band at a charge of 0, so that state is left out.", "The defect's own relaxation in HSE06 gained 0.07 eV at +3, 0.02 eV at +2 and 0.01 eV at +1.", "Where Cu has a partly filled d or f shell, its levels are less sure, since its starting structures and spins come from semilocal functionals, and a hybrid too can misplace such a shell.", "These further numbers aren't settled. A state at a charge of 0 isn't counted, since some of the charge is in a band. If it is counted, then by HSE06's own states, at +3, +2, +1 and 0, (+1/0) lies 0.43 eV inside the conduction band. The energy of so spread an electron depends on the cell. At its one k-point, the perfect crystal's lowest empty level lies 0.55 eV above the conduction-band bottom, and the electron gains up to 0.09 eV by exchange with itself.", "A shallow level's depth isn't the hybrid's own, since the model takes the mass and permittivity that the study in r²SCAN used."], "on DD-RSH-CAM": ["Our DFT code then relaxed the perfect cell and four of the defect's structures in DD-RSH-CAM, on the same lattice but without dispersion forces. The perfect cell's atoms moved by up to 0.01 Å, which gained 0.01 eV, and the defect's structures were given the same moves beforehand. The valence-band top and the gap of 0.75 eV are DD-RSH-CAM's by our DFT code for the crystal's own cell, whose atoms were relaxed likewise, but on a k-mesh and with its symmetry kept. That widened the gap by 0.02 eV. DD-RSH-CAM's share of exact exchange falls from 100% at short range to 6% at long range, which is the inverse of the crystal's electronic permittivity, and is half way between at 0.4 Å.", "At each structure's end our DFT code searched for a lower electronic state, with the net spin free. The atoms were held in that search, so it can miss a state that is lower only once they have moved. For the states that count it found none more than 0.03 eV lower.", "With r²SCAN+rVV10, VASP also relaxed the states that are stable or nearly so in a larger supercell, of 95 atoms whose images lie 14.3 Å apart, and corrected them likewise. That changed their energies by +0.40 eV at +3, +0.09 eV at +2 and 0.00 eV at +1. In that cell they and the perfect crystal were last relaxed with four k-points in place of one, which by itself changed their energies by up to 0.04 eV, except that a state with a trapped or a widely spread carrier kept one, and takes that change from a state without it. DD-RSH-CAM wasn't run in that cell, and its energies at those charges are given the same changes. Any other charge takes the change of the nearest one that was repeated.", "As the Fermi level rises through the gap, the defect's charge goes from +1 to 0. (+1/0) is shallow: no deeper state of its electron was found, and a hydrogen-like model with a calculated band mass of 0.17 free-electron masses binds it by under 0.01 eV. No negative state was found to be stable in the gap.", "Counting from the valence-band top, the study from r²SCAN+rVV10's energies, in HSE06's gap of 0.8 eV, has (+1/0) shallow, under 0.01 eV from the conduction-band bottom by a hydrogen-like model.", "At a charge of +1, it has 4 Se at 2.41 to 2.49 Å.", "At a charge of +3 it can rearrange, but the best such structure that was found misses being stable by 0.60 eV where it comes nearest: it has 3 Se at 2.36 to 2.42 Å, and 2 Se atoms have moved 0.6 to 0.7 Å off their sites, and two Se have formed a bond of 2.36 Å.", "In DD-RSH-CAM some of the charge is in a band at a charge of 0, so that state is left out.", "The defect's own relaxation in DD-RSH-CAM gained 0.08 eV at +3, 0.04 eV at +2 and 0.04 eV at +1.", "Where Cu has a partly filled d or f shell, its levels are less sure, since its starting structures and spins come from semilocal functionals, and a hybrid too can misplace such a shell.", "These further numbers aren't settled. A state at a charge of 0 isn't counted, since some of the charge is in a band. If it is counted, then by DD-RSH-CAM's own states, at +3, +2, +1 and 0, (+1/0) lies 0.40 eV inside the conduction band. The energy of so spread an electron depends on the cell. At its one k-point, the perfect crystal's lowest empty level lies 0.55 eV above the conduction-band bottom, and the electron gains up to 0.11 eV by exchange with itself.", "A shallow level's depth isn't the hybrid's own, since the model takes the mass and permittivity that the study in r²SCAN used."]}, "run_times": ["HSE06 single point, with a search for lower states, in our DFT code (50 atoms): 304 s on 8 vCPUs (AMD EPYC).", "HSE06 relaxation, with a search for lower states, in our DFT code, 5 runs (50 to 51 atoms): 494 to 3,928 s each on 8 vCPUs (AMD EPYC, Intel Xeon).", "HSE06 band edges of the host in our DFT code, 2 runs (5 atoms): 11 to 29 s each on 16 vCPUs (AMD EPYC, Intel Xeon).", "HSE06 relaxation of the host's own cell in our DFT code (5 atoms): 45 s on 8 vCPUs (Intel Xeon).", "DD-RSH-CAM single point, with a search for lower states, in our DFT code (50 atoms): 331 s on 8 vCPUs (AMD EPYC).", "DD-RSH-CAM relaxation, with a search for lower states, in our DFT code, 5 runs (50 to 51 atoms): 327 to 1,316 s each on 8 vCPUs (AMD EPYC, Intel Xeon).", "DD-RSH-CAM band edges of the host in our DFT code, 2 runs (5 atoms): 11 to 12 s each on 16 vCPUs (AMD EPYC).", "DD-RSH-CAM relaxation of the host's own cell in our DFT code (5 atoms): 32 s on 8 vCPUs (AMD EPYC).", "HSE06 single point of a reference in our DFT code (1 atoms): 14 s on 8 vCPUs (AMD EPYC).", "r²SCAN+rVV10 single point, with a search for lower states, in our DFT code, 2 runs (50 to 51 atoms): 58 to 154 s each on 8 vCPUs (AMD EPYC, Intel Xeon).", "r²SCAN+rVV10 single point of a reference in our DFT code (1 atoms): 3 s on 8 vCPUs (AMD EPYC)."]}